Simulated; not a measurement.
{"formula": "SrPd5", "space_group": "P6/mmm", "property": "optical response and colour of a metal", "method": {"name": "r²SCAN", "program": "dft", "known_error": "In our tests on 21 metals, its reflectance near 633 nm missed the measured one by 4 percentage points in the median, but by 19 to 28 in copper, TiN and AuAl₂, and in an earlier test by 38 in VN."}, "notes": ["The spectrum is that of independent particles, without local fields or spin–orbit coupling. The free electrons' damping isn't calculated, but taken as 0.1 eV. The transitions between bands are smeared by 0.1 eV, and their lifetimes, which would smooth peaks and dips, are left out.", "A reflectance is a flat surface's at normal incidence, and the colour is that of its mirror reflection in daylight. They and ε are means over polarisations. The film is free-standing and has that mean ε, and the sunlight is AM1.5G. The sphere is far smaller than the wavelength, and a value for a range is a mean over photon energy.", "The lowest plasmon is taken as the first energy at which ε₁ rises through zero with an ε₂ under 2, or under 5 if that zero is sharp. The strongest peak of energy loss can lie far higher."], "structure": {"cell": {"a": 5.413, "c": 4.388}, "sites": [["Sr", "1a", 0, 0, 0], ["Pd", "2c", "1/3", "2/3", 0], ["Pd", "3g", 0.5, 0, 0.5]], "relaxed_in": "r²SCAN", "starting_structure": "a measured one from the Crystallography Open Database"}, "values": {"unscreened_plasma_energy_of_free_electrons_eV": 4.65, "least_unscreened_plasma_energy_over_polarisations_eV": 4.27, "polarisation_of_plasmon_and_onset": "along c", "lowest_plasmon_eV": 7.56, "interband_onset_eV": null, "reflectance_percent": {"450 nm": 57, "550 nm": 60, "633 nm": 62, "650 nm": 63}, "permittivity_at_633_nm": {"ε1": -8.5, "ε2": 17}, "interband_ε2": {"0.5 eV": 35, "0.75 eV": 36, "1 eV": 40, "1.25 eV": 40, "1.5 eV": 29, "2 eV": 17, "3 eV": 9.2, "5 eV": 4.4}, "plasmonic_quality_−ε1/ε2_at_633_nm": 0.5, "colour_CIELAB": {"L*": 82, "a*": 2, "b*": 3, "C*": 3}, "sunlight_absorbed_by_an_opaque_piece_percent": 35, "daylight_through_a_10_nm_film_percent": 27, "width_of_hyperbolic_range_eV": 0.0, "absorption_of_a_small_sphere_in_water_um2_per_um3": {"400 to 700 nm": 20, "700 to 1350 nm": 4.3}, "mean_interband_ε2_from_800_to_2500_nm": 36}, "ground_state": {"method": "r²SCAN", "program": "dft", "energy_above_hull_meV_per_atom": 0, "magnetic_order": "none"}, "notes_on_the_results": {"notes": ["The free electrons' plasma energy is 4.65 eV (4.3 across c and 5.3 along c). The plasmon is given for light polarised along c, where the crystal conducts best. That polarisation's ε₁ first rises through zero at 0.94 eV, but with an ε₂ of 35 that is too damped to count as a plasmon. The lowest zero that is sharp, or has little loss, is the plasmon at 7.56 eV. By axis, the lowest plasmons are: none under 8 eV across c and 7.56 eV (a zero at 0.94 eV is too damped) along c.", "Up to 8 eV, the mean ε₂ of the transitions between bands has a local peak of 43 at 1.1 eV. For light polarised along c, the ε₂ of the transitions between bands is already over 1 at 0.3 eV, the lowest energy that is looked at, so no onset is given. A clear window, in which it stays under 1 just above the plasmon, is looked for only where the plasmon lies under 5 eV.", "At 633 nm, depending on the polarisation, it reflects 60% across c and 67% along c, a contrast of 7 points.", "The absorption of a small sphere of it in water has no strong, clear peak between 0.5 and 5 eV, but rises to 112 μm² per μm³ by 5 eV. The sphere's plasmon needs ε₁ near −3.5 and a small ε₂.", "From 7.56 eV to 8 eV, the highest that is looked at, ε₁ is negative for one polarisation and positive for another, and that is the widest of several such stretches. But to count as hyperbolic it has to be larger in size than ε₂ in both, and no such range is 0.05 eV wide. Within that stretch it comes nearest at 7.93 eV, where ε is −0.53 + 2.0i across c and 0.32 + 1.2i along c."]}, "run_times": {"this_property": ["r²SCAN single point with independent-particle optics (6 atoms, 640 k-points, 63 empty bands): 7.6 min on 4 vCPUs (AMD EPYC)."]}}